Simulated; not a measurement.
{"title": "The residual resistivity of WSi2 (C11b) with Ge on sites of Si, 12.2 for each 100 of all its sites, which is 18% of its Si sites", "composition, at.%": {"W": 33.3, "Si": 54.5, "Ge": 12.2}, "the perfect crystal": "WSi2 (C11b), I4/mmm (139)", "series": ["The residual resistivity of WSi2 (C11b) with Ge on sites of Si", "The residual resistivity of WSi2 (C11b) with defects, about 12 for each 100 of all the crystal's sites", "The residual resistivity of silicides with Ge on sites of Si, about 12 for each 100 of all the crystal's sites"], "method": "The Kubo–Greenwood formula, summed by our own script on the levels and velocities of plane-wave PAW DFT in VASP 6.6.1, in r²SCAN, PBEsol and LDA, all on structures that PBEsol relaxed at 400 eV on 2×2×2 k-points. Each method has one self-consistent run on each cell, on 8 other inequivalent k-points, at 400 eV, with a Gaussian smearing of 0.1 eV and the PBE PAW datasets Si, Ge and W. The runs have no spin, and no moments were tried. A periodic cell conducts perfectly by itself, so each one's conductivity, as a mean over directions, was summed with an added scattering rate η of 0.1 to 0.5 eV (a Lorentzian's half width), and fitted to 1/(ρ + aη) + cη. The result is the cells' mean ρ, and the extrapolation is our own. The atoms are at rest, so it leaves out phonons, as well as grain boundaries, surfaces, spin–orbit coupling and localisation beyond the cell.", "structures found by": "Three supercells of different shapes each had 63 W and 126 Si sites. In each, 23 random Si atoms were replaced by Ge. Each cell was shaken and relaxed on the learned potential PET-MAD, and PBEsol then relaxed its atoms and its cell. The disorder is frozen in, and wasn't annealed. We didn't calculate whether the crystal would hold so much, or would hold it in this form, so a real film may instead have other defects, clusters or a second phase.", "our tests": "We compared about 680 of our results with about 3 defects for each 100 sites, in PBEsol, with the dilute limit by another method and program, which they needn't match exactly. In hosts with ample carriers, about 530 defects with no spin gave a median of 0.99 times that limit, with four fifths between 0.78 and 1.22 times, and all between 0.3 and 2.5. Another 70 weak scatterers, whose limit is under 5 µΩ·cm, gave 0.8 to 2.3 times, and 34 that were run with spin 0.2 to 1.9. In semimetals and other hosts with few carriers, 46 gave 0.1 to 3.3 times. That leaves out the cases that we call unresolved and ten whose guests lay in another place, and no larger amount was compared. The functionals share these errors, so their spread is no bound on them.", "lab check": "This method narrowly passed its lab check on crystals. r²SCAN (or PBEsol, for three with moments) was off by a factor of 1.32 on average, where our limit for passing is 1.35, against the measured residual resistivities of 21 crystals with 2 to 26% of vacancies or solutes. It gave 0.6 to 1.3 times the measured value, but 3.5 times for one nitride whose perfect crystal is unstable. It put in the right order all ten pairs that differ only in amount, and whose measured values differ by over 20%. None had interstitials or exchanged atoms, and none was of NiAl, TiN, Ru, Mo, Rh or Ir.", "doubts": ["Some of these results are doubtful; see the notes after them."], "the methods' range, as % of their mean": 14, "each element's rough share of the states at the Fermi level within the atoms' spheres, in r²SCAN, %": {"W": 82, "Si": 13, "Ge": 5}, "the first cell": {"vectors, Å": [[-11.281, 4.833, 3.94], [6.448, 9.668, 7.881], [1.612, 8.059, -11.823]], "atoms, Å": [["Si", 1.62, 8.06, -6.56], ["Si", -1.64, 11.26, -9.18], ["Si", 0.0, 6.45, -5.24], ["Si", 0.02, 6.47, -2.66], ["Si", 1.62, 11.25, -9.14], ["Si", 1.61, 11.28, -6.57], ["Si", 1.64, 4.86, -1.31], ["Si", -6.44, 12.9, -5.23], ["Si", -6.44, 12.9, -2.63], ["Si", -6.44, 6.45, 2.63], ["Si", -6.43, 6.43, 5.23], ["Si", -4.86, 8.05, -1.29], ["Si", -4.84, 8.07, 1.31], ["Si", -3.25, 9.65, -5.24], ["Si", -3.24, 12.91, -5.23], ["Si", -3.22, 12.88, -2.64], ["Si", -3.25, 6.47, 2.65], ["Si", -3.23, 6.44, 5.24], ["Si", -1.6, 8.04, -1.29], ["Si", -1.62, 8.06, 1.3], ["Si", 0.02, 9.65, -5.23], ["Si", -0.01, 9.67, -2.64], ["Si", 0.01, 12.91, -5.24], ["Si", -0.02, 12.87, -2.66], ["Si", -0.02, 6.47, 2.69], ["Si", -0.01, 6.44, 5.25], ["Si", 1.62, 8.06, -1.33], ["Si", 3.23, 9.67, -5.25], ["Si", 3.22, 9.66, -2.65], ["Si", 3.22, 12.89, -5.26], ["Si", 3.26, 6.44, 2.67], ["Si", 3.23, 6.44, 5.25], ["Si", -8.05, 11.29, -1.3], ["Si", -8.04, 11.29, 1.29], ["Si", -6.44, 16.11, -2.62], ["Si", -6.44, 9.67, 2.63], ["Si", -6.42, 9.68, 5.22], ["Si", -4.86, 11.3, -1.29], ["Si", -4.84, 11.27, 1.3], ["Si", -3.22, 16.11, -5.24], ["Si", -3.22, 16.11, -2.64], ["Si", -3.23, 9.66, 2.64], ["Si", -3.23, 9.66, 5.24], ["Si", -1.6, 11.3, -1.3], ["Si", -1.64, 11.26, 1.29], ["Si", -0.03, 16.09, -5.24], ["Si", -0.02, 16.14, -2.66], ["Si", -0.02, 9.68, 2.63], ["Si", 1.59, 11.26, -1.3], ["Si", 1.61, 11.27, 1.27], ["Si", 3.24, 16.09, -5.26], ["Si", 3.23, 9.66, 5.26], ["Si", 4.84, 11.23, -1.3], ["Si", 4.85, 8.05, 6.56], ["Si", 6.44, 16.1, -2.69], ["Si", -6.44, 12.89, 2.62], ["Si", -6.44, 12.85, 5.21], ["Si", -4.83, 14.5, -1.31], ["Si", -4.83, 14.5, 1.28], ["Si", -4.83, 17.73, -1.33], ["Si", -4.83, 11.27, 6.58], ["Si", -4.83, 11.28, 9.19], ["Si", -3.24, 12.87, 2.63], ["Si", -3.22, 12.85, 5.21], ["Si", -1.62, 14.5, -1.33], ["Si", -1.62, 17.72, -1.31], ["Si", -1.6, 17.71, 1.29], ["Si", -1.63, 11.29, 6.59], ["Si", -0.02, 19.32, -2.65], ["Si", 0.02, 12.87, 5.25], ["Si", 1.63, 14.53, 1.31], ["Si", 1.59, 17.74, -1.29], ["Si", 1.6, 17.73, 1.31], ["Si", 1.63, 11.29, 6.58], ["Si", 1.6, 11.27, 9.16], ["Si", 3.2, 12.91, 2.66], ["Si", 3.21, 12.88, 5.23], ["Si", 4.85, 14.53, -1.25], ["Si", 4.83, 14.51, 1.32], ["Si", -1.61, 8.06, -6.55], ["Si", 4.82, 11.26, 6.58], ["Si", -1.61, 1.65, 1.28], ["Si", 6.47, 12.92, 2.64], ["Si", -4.83, 14.51, 9.2], ["Si", -3.22, 16.12, 2.66], ["Si", -3.21, 16.15, 5.22], ["Si", -1.61, 20.95, -1.31], ["Si", -8.01, 11.29, -6.61], ["Si", -8.07, 4.85, 1.31], ["Si", 0.01, 16.13, 2.65], ["Si", 0.01, 16.13, 5.24], ["Si", -4.84, 11.28, -6.56], ["Si", -4.84, 4.84, -1.3], ["Si", -4.82, 4.86, 1.29], ["Si", -3.22, 6.45, -5.24], ["Si", -3.25, 6.48, -2.65], ["Si", -9.66, 9.68, -2.62], ["Si", -9.64, 6.43, 2.65], ["Si", -9.66, 6.45, 5.22], ["Si", -8.05, 8.06, -1.3], ["Si", -8.05, 8.06, 1.3], ["Si", -6.45, 9.67, -5.24], ["Si", -6.44, 9.67, -2.64], ["Ge", 1.61, 8.05, -9.19], ["Ge", -1.62, 11.28, -6.56], ["Ge", -1.64, 4.86, -1.33], ["Ge", -1.61, 4.84, 1.33], ["Ge", 1.6, 4.85, 1.31], ["Ge", -3.23, 9.67, -2.62], ["Ge", 1.6, 8.04, 1.3], ["Ge", 3.24, 12.88, -2.64], ["Ge", -6.42, 16.1, -5.25], ["Ge", -0.01, 9.66, 5.26], ["Ge", 3.22, 16.12, -2.64], ["Ge", 3.23, 9.66, 2.64], ["Ge", 4.84, 11.31, 1.31], ["Ge", -4.85, 17.71, 1.3], ["Ge", -1.63, 14.51, 1.3], ["Ge", 0.01, 12.87, 2.63], ["Ge", 1.57, 14.5, -1.3], ["Ge", 4.86, 17.75, -1.3], ["Ge", 0.02, 3.22, -2.62], ["Ge", -4.81, 14.48, 6.58], ["Ge", -1.61, 14.5, 6.57], ["Ge", -6.45, 3.22, 2.63], ["Ge", -3.19, 19.36, 2.63], ["W", -4.83, 14.5, 11.79], ["W", -3.25, 3.21, 0.0], ["W", -1.63, 4.85, -3.97], ["W", -0.01, 6.44, -7.85], ["W", 0.02, 3.19, 0.02], ["W", -9.65, 9.69, -0.01], ["W", -6.45, 12.91, -7.87], ["W", -6.44, 6.46, 0.01], ["W", -4.85, 8.06, -3.95], ["W", -3.24, 9.66, -7.87], ["W", -4.83, 4.86, 3.94], ["W", -3.25, 6.48, 0.0], ["W", -1.6, 8.05, -3.95], ["W", 0.01, 9.68, -7.86], ["W", 0.01, 12.91, -7.86], ["W", 0.0, 6.47, -0.03], ["W", 1.62, 8.06, -3.94], ["W", -8.05, 14.5, -3.92], ["W", 3.22, 12.9, -7.85], ["W", -8.03, 11.28, 3.91], ["W", -8.03, 11.29, -3.92], ["W", -8.04, 8.05, 3.9], ["W", -6.44, 9.67, 0.0], ["W", -4.85, 11.29, -3.95], ["W", -4.84, 8.06, 3.94], ["W", -3.23, 9.67, 0.02], ["W", -1.61, 11.29, -3.93], ["W", -1.63, 8.05, 3.93], ["W", -0.02, 9.68, -0.01], ["W", 1.6, 11.27, -3.95], ["W", 1.61, 8.03, 3.96], ["W", 3.23, 9.66, -0.05], ["W", -6.44, 16.08, -0.03], ["W", -6.44, 12.87, 7.89], ["W", -6.44, 12.89, 0.0], ["W", -4.82, 14.49, -3.93], ["W", -4.82, 17.73, -3.94], ["W", -4.83, 11.27, 3.93], ["W", -3.24, 12.87, -0.02], ["W", -1.62, 14.5, -3.94], ["W", -3.23, 9.66, 7.87], ["W", -1.64, 11.27, 3.94], ["W", -0.01, 12.87, -0.03], ["W", 1.58, 14.51, -3.99], ["W", 1.59, 17.74, -3.92], ["W", 1.62, 11.28, 3.95], ["W", 3.22, 12.9, 0.02], ["W", 4.85, 14.51, -3.97], ["W", 3.24, 9.68, 7.85], ["W", 4.83, 11.29, 3.98], ["W", 6.45, 12.9, 0.02], ["W", -4.82, 14.48, 3.9], ["W", -3.22, 16.12, -0.03], ["W", -3.22, 12.86, 7.91], ["W", -1.62, 14.51, 3.95], ["W", 0.0, 16.14, 0.0], ["W", 0.01, 12.88, 7.86], ["W", 1.62, 14.52, 3.96], ["W", 3.22, 16.12, 0.05], ["W", -3.2, 19.35, -0.04], ["W", -3.2, 16.13, 7.89], ["W", -1.6, 17.72, 3.95], ["W", -0.01, 19.33, 0.01]]}, "notes_on_the_results": {"doubts": ["In r²SCAN, PBEsol and LDA a higher range of η moves the value by over 20%.", "In r²SCAN, PBEsol and LDA the cells have so few levels near the Fermi level that the extrapolation is doubtful.", "The perfect crystal should give zero, but gives 1.3 µΩ·cm in r²SCAN, 1.2 µΩ·cm in PBEsol and 1.2 µΩ·cm in LDA, as the fit can take low transitions between a crystal's own bands for scattering. So the method may not resolve this value, which could be much too high.", "The perfect crystal has few or slow carriers, which so few k-points sample poorly, so with few or weak defects the value may be off severalfold."]}, "run_times": ["relaxations with the learned potential PET-MAD, and not DFT, 4 runs (189 atoms): 37 to 40 s each on 4 vCPUs (AMD EPYC).", "PBEsol relaxation, in VASP, 4 runs (189 atoms): 219 to 389 s each on 32 vCPUs (AMD EPYC, Intel Xeon).", "r²SCAN single point with optical matrix elements, in VASP, 6 runs (189 atoms): 702 to 2,327 s each on 32 vCPUs (AMD EPYC, Intel Xeon).", "PBEsol single point with optical matrix elements, in VASP, 6 runs (189 atoms): 388 to 1,085 s each on 32 vCPUs (AMD EPYC, Intel Xeon).", "LDA single point with optical matrix elements, in VASP, 6 runs (189 atoms): 657 to 1,064 s each on 32 vCPUs (AMD EPYC, Intel Xeon)."]}